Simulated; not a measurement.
{"formula": "La2Ag5Cl12", "space_group": "P-1", "property": "electric field gradients and quadrupole couplings", "method": {"name": "r²SCAN+rVV10", "program": "dft", "known_error": "In our tests on 74 crystals, 83 quadrupole couplings of various elements lay typically 10% from the measured ones, and within 25% four times in five, though small ones can be far off."}, "notes": ["The gradients are for atoms at rest. Vzz is the tensor's principal value of largest size. A coupling is the size of eQVzz/h, for the isotope's tabulated quadrupole moment Q (Stone, IAEA, INDC(NDS)-0833, 2021). A site's number counts its element's sites in the structure's order."], "caution": "Some of these results are doubtful; see the notes after them.", "structure": {"cell": {"a": 7.317, "b": 7.571, "c": 10.757, "alpha": 79.06, "beta": 53.77, "gamma": 73.86}, "sites": [["Ag", "1a", 0, 0, 0], ["Ag", "2i", 0.2127, 0.4133, 0.1373], ["Ag", "2i", 0.2989, 0.8981, 0.1389], ["La", "2i", 0.3821, 0.2992, 0.4297], ["Cl", "2i", 0.1596, 0.6197, 0.3355], ["Cl", "2i", 0.2557, 0.193, 0.9675], ["Cl", "2i", 0.1922, 0.1303, 0.3372], ["Cl", "2i", 0.2429, 1.0144, 0.6703], ["Cl", "2i", 0.3122, 0.6902, -0.0625], ["Cl", "2i", 0.2665, 0.4994, 0.6777]], "relaxed_in": "r²SCAN+rVV10", "starting_structure": "a calculated one from the Alexandria database"}, "values": {"sites": {"Ag1": {"Vzz_1e21_V_per_m2": 1.87, "asymmetry": 0.76}, "Ag2": {"Vzz_1e21_V_per_m2": 2.07, "asymmetry": 0.55}, "Ag3": {"Vzz_1e21_V_per_m2": 3.17, "asymmetry": 0.7}, "La": {"Vzz_1e21_V_per_m2": -8.18, "asymmetry": 0.43, "isotope": "139La", "quadrupole_coupling_size_MHz": 40.7, "highest_NQR_line_MHz": 8.56}, "Cl1": {"Vzz_1e21_V_per_m2": 1.94, "asymmetry": 0.64, "Vzz_axis": "at 21° to its shortest bond (to Ag)", "isotope": "35Cl", "quadrupole_coupling_size_MHz": 3.83, "highest_NQR_line_MHz": 2.04}, "Cl2": {"Vzz_1e21_V_per_m2": 13.1, "asymmetry": 0.33, "Vzz_axis": "towards a neighbouring Ag", "isotope": "35Cl", "quadrupole_coupling_size_MHz": 25.9, "highest_NQR_line_MHz": 13.2}, "Cl3": {"Vzz_1e21_V_per_m2": -6.46, "asymmetry": 0.45, "Vzz_axis": "at 74° to its shortest bond (to Ag)", "isotope": "35Cl", "quadrupole_coupling_size_MHz": 12.8, "highest_NQR_line_MHz": 6.58}, "Cl4": {"Vzz_1e21_V_per_m2": -4.78, "asymmetry": 0.17, "Vzz_axis": "at 87° to its shortest bond (to La)", "isotope": "35Cl", "quadrupole_coupling_size_MHz": 9.44, "highest_NQR_line_MHz": 4.74}, "Cl5": {"Vzz_1e21_V_per_m2": 8.04, "asymmetry": 0.84, "Vzz_axis": "at 39° to its shortest bond (to Ag)", "isotope": "35Cl", "quadrupole_coupling_size_MHz": 15.9, "highest_NQR_line_MHz": 8.83}, "Cl6": {"Vzz_1e21_V_per_m2": -4.51, "asymmetry": 0.56, "Vzz_axis": "at 83° to its shortest bond (to Ag)", "isotope": "35Cl", "quadrupole_coupling_size_MHz": 8.92, "highest_NQR_line_MHz": 4.69}}}, "ground_state": {"method": "r²SCAN+rVV10", "program": "dft", "energy_above_hull_meV_per_atom": 49, "magnetic_order": "none"}, "notes_on_the_results": {"notes": ["By Löwdin's projections, Cl2's p orbital along the axis of Vzz holds 1.72 electrons, and the two across it 1.90 each on average; Cl3's p orbital along the axis of Vzz holds 1.90 electrons, and the two across it 1.80 each on average; Cl5's p orbital along the axis of Vzz holds 1.77 electrons, and the two across it 1.88 each on average. These counts move charge from anions to cations, so they compare only between sites with like neighbours, and to about 0.03 electron. In our tests an imbalance of under 0.2 electron followed the gradient poorly.", "At Ag1, Ag2, Ag3 and La, a coarser mesh of k-points may change the gradient by up to a quarter, or by 0.04 × 10²¹ V/m² where it is small.", "Where the asymmetry is near 1, Vzz's sign and axis say little.", "The remaining notes are on the crystal's structure and ground state.", "The crystal's relaxation moved far from the starting structure.", "By the formula's charges, there are holes on its Ag or its anions, which r²SCAN+rVV10 may spread too far. So the real crystal may have moments or a gap, as most other salts with such holes do in our calculations."]}, "run_times": {"this_property": ["r²SCAN+rVV10 single point with electric field gradients, 2 runs (19 atoms): 64 s (210 k-points) and 85 s (420 k-points) on 16 vCPUs (Intel Xeon).", "r²SCAN+rVV10 single point (19 atoms, 210 k-points): 1.8 min on 16 vCPUs (Intel Xeon).", "Together these used 68 vCPU-minutes."]}}